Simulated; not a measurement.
{"formula": "Sc5Pd3", "space_group": "P6_3/mcm", "property": "Bader charges", "method": {"name": "r²SCAN, with Bader's analysis of the density", "program": "our DFT code", "known_error": "In our tests on over 100 crystals, our DFT code's and VASP's mean charges of an element differed by 0.01 e in the median, and by about 0.3 e at most, in perchlorates, where our DFT code's match a calculation with all the electrons."}, "notes": ["A Bader charge is not an oxidation state: in a salt it's usually smaller, and in an alloy it also counts how the atoms share the space.", "Our own script averages the atoms' charges, and gives any maximum of the density on a bond between two like atoms of a non-metal or metalloid to those atoms.", "Electrons between the atoms, as in an electride, count as an atom's unless the density has a maximum there."], "values": {"mean_charges_e": {"Sc": 1.36, "Pd": -2.18}, "mean_basin_volumes_Å3": {"Sc": 13.1, "Pd": 29.8}, "electrons_outside_the_atoms_per_formula_unit": 0.26}, "structure": {"cell": {"a": 8.03, "c": 5.63}, "sites": [["Sc", "4d", "1/3", "2/3", 0], ["Sc", "6g", 0.2387, 0, 0.25], ["Pd", "6g", 0.5986, 0, 0.25]], "relaxed_in": "r²SCAN", "starting_structure": "a calculated one, made by putting other elements into a structure from the Materials Project or the Crystallography Open Database and relaxing it with the learned potential PET-OMat"}, "ground_state": {"method": "r²SCAN", "program": "our DFT code", "energy_above_hull_meV_per_atom": 35, "magnetic_order": "none"}, "notes_on_the_results": {"notes": ["The density has maxima away from the nuclei, whose 0.26 electrons per formula unit belong to no atom."]}, "run_times": {"this_property": ["Our DFT code, r²SCAN single point with Bader charges (16 atoms, 324 k-points): 64 s on 4 vCPUs (Intel Xeon)."]}}